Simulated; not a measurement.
{"formula": "U2O2Te", "space_group": "I4/mmm", "property": "a calculation that gave no result", "of": {"calculation": "the phonons' Boltzmann equation", "settings": {"functional": "r2SCAN", "temperature": 300, "grain": 100}}, "method": {"name": "the phonons' Boltzmann equation, for the crystal as relaxed in r²SCAN", "program": "dft"}, "notes": ["The remaining notes are on the crystal's structure and ground state.", "A partly filled 5f shell has several states in r²SCAN, and a calculation can end in one that is up to 0.1 eV per atom above the lowest, with another gap and another ranking of the magnetic orders. In our tests, r²SCAN's volumes for metals with moments on uranium ran from 4% too small to 7% too large.", "DFT can miss strong correlation in the 5f bands of uranium, so the real states at the Fermi level may be quite different.", "Without a U, r²SCAN can turn an insulating oxide or halide with moments into a metal.", "r²SCAN can give a metal moments that are too large, or that the real one lacks, and can choose the wrong order."], "caution": "Some of these results are doubtful; see the notes after them.", "structure": {"cell": {"a": 3.995, "c": 12.836}, "sites": [["U", "4e", 0, 0, 0.3471], ["O", "4d", 0, 0.5, 0.25], ["Te", "2a", 0, 0, 0]], "relaxed_in": "r²SCAN", "starting_structure": "a calculated one from the Materials Project"}, "ground_state": {"method": "r²SCAN", "program": "dft", "energy_above_hull_meV_per_atom": 0, "magnetic_order": "ferromagnetic", "kind_of_order_is_decided_in_this_method": false}, "notes_on_the_results": {"notes": ["Those differ slightly, which adds to the error of any difference between the runs, and can by itself fail a check.", "It was stopped before it finished.", "The remaining notes are on the crystal's structure and ground state.", "One compound that might be among its lowest competing phases, U₁₇O₃₁ (from the Materials Project, space group Cm, with 48 atoms in its primitive cell), went uncalculated, so the energy above the hull may be too low.", "The ground state's moments on uranium are the spins alone, without the orbital moments that spin–orbit coupling brings. The real moments on uranium, and their order, may be quite different, and in many such metals they vanish.", "The magnetic order is undecided, since the lowest states are too close to rank with confidence.", "Spin–orbit coupling takes the ground state's density of states at the Fermi level from 0.23 to 0.28 per eV per atom."]}, "run_times": {"this_calculation": ["Drawing of randomly displaced supercells: 1 s on 4 vCPUs (Intel Xeon).", "r²SCAN single point, 15 runs (spin-polarised): from 18 min (60 atoms, 18 k-points) to 64 min (100 atoms, 20 k-points) on 16 vCPUs (AMD EPYC), summing to 8.9 h.", "r²SCAN single point, 10 runs (spin-polarised): from 24 min (80 atoms, 32 k-points) to 46 min (100 atoms, 24 k-points) on 32 vCPUs (AMD EPYC), summing to 5.5 h.", "r²SCAN single point, with its SCF unconverged, 2 runs (60 atoms, spin-polarised): 25 min (18 k-points) and 51 min (32 k-points) on 16 vCPUs (AMD EPYC).", "r²SCAN single point, with its SCF unconverged, 8 runs (spin-polarised): from 70 min (80 atoms, 36 k-points) to 5.8 h (100 atoms, 40 k-points) on 32 vCPUs (AMD EPYC), summing to 24 h.", "r²SCAN single point, 2 runs (60 atoms, spin-polarised): 3.5 h (18 k-points) and 7.7 h (32 k-points) on 32 vCPUs (Intel Xeon).", "r²SCAN single point, out of memory, 4 runs (spin-polarised): from 3 s (100 atoms, 40 k-points) to 3 s (80 atoms, 32 k-points) on 32 vCPUs (AMD EPYC), summing to 12 s.", "Together these used 1454 vCPU-hours."]}}